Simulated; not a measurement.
{"material": "Pd₅In₃ on Ga₂AsSb(001)", "family": "metallic compounds on III–V and II–VI semiconductors", "design": {"semiconductor": "Ga2AsSb", "face": "(001)", "contact": "Pd5In3"}, "name": "Pd₅In₃ on Ga₂AsSb(001)", "semiconductor": "Ga2AsSb", "semiconductor_face": "(001)", "contact": "Pd5In3", "contact_structure": "relaxed from COD 1539292", "contact_space_group": "Pbam", "spin": "none, so any magnetic order is left out", "terminating_element": null, "segregated_element": null, "method": "Periodic cells of alternating semiconductor and contact, each with two interfaces and its own orientation of the contact, which takes the strain. The learned potential PET-MAD chose each cell's endings and arrangement. Our DFT code then relaxed all but the semiconductor's middle in r²SCAN (PAW, 480 eV). A barrier joins r²SCAN's Fermi level to the bulk's HSE06 band edges through the electrostatic potential in that middle, with spin–orbit coupling in the valence edge. It and the interface energy are means of the cell's two interfaces. The interface energy is against the bulk semiconductor and the strained contact, whose strain energy is the learned potential's, at the chemical potentials given, which are in the middle of any range that is left free, and against the pure element for any added atoms. That with no reservoir has each cell at the potentials that favour it least, of those that the two crystals allow with the difference between the two mixed elements held as given. A relaxation has settled once its forces are under 0.12 eV/Å and the next step promises under 0.03 eV, or once they are under 0.35 eV/Å and two steps have gained under 0.03 eV.", "check_against_measurements": {"summary": "This method failed its comparison with measurements on such contacts. Against 47 published barriers of cleanly laid contacts on III–V crystals, nearly all pure metals and two on an antimony-covered face, it was 0.30 eV off (root mean square), and 0.19 eV too low on average. The difference between two contacts on one crystal was 0.22 eV off, which is worse than the 0.17 eV of predicting none, though the difference between two semiconductors under one metal did beat that. These compounds, the ordered alloys and interface energies are unchecked. So these values are this method's, and aren't known to be a real contact's.", "properties": {}}, "notes": ["arsenic's chemical potential is against its layers as r²SCAN relaxed them, which lie much further apart than in grey arsenic", "every interface is clean and at 0 K; the search lets the outer 3 to 4 Å of each crystal mix, which for a reactive metal can take up most or all of the contact, as that may be only 11 Å thick", "the search is short and can miss the lowest arrangement, and the barriers have no image lowering or band bending", "the k-mesh is shifted to leave out the zone's centre, so states at a band's very edge aren't sampled; a negative barrier means that the Fermi level lies in the band, and its size is rough", "VASP supplied the band edges' small steps from the k-mesh to the true extrema, and the spin–orbit shift", "the two mixed elements' chemical potentials differ as the energies of formation of GaAs and GaSb do, or as nearly as the contact allows", "Ga₂AsSb is an ordered crystal, which stands for the alloy with equal parts", "a parent compound's calculated gap is 0.2 to 0.4 eV too narrow, so this crystal's is probably narrower than the real alloy's"], "caution": "Some of these results are doubtful; see the notes after them.", "electron_barrier_eV": 0.14, "hole_barrier_eV": 0.27, "hse06_band_gap_eV": 0.41, "interface_energy_J_per_m2": 0.55, "interface_energy_with_no_reservoir_J_per_m2": 0.9, "values_are": "means over the cells", "cells_without_a_result": 0, "barrier_standard_error_eV": 0.1, "barrier_standard_error_is": "from the 0.14 eV by which such a contact's cells usually scatter", "chemical_potentials_against_the_elements_eV": {"Ga": -0.2, "As": -0.63, "Sb": -0.2, "Pd": -0.47, "In": -0.78}, "cells": [{"contact_face": "(110)", "contact_strains_percent": [0.2, -1.6], "area_angstrom2": 104.6, "formula": "As24Ga55In30Pd58Sb24", "electron_barrier_eV": 0.17, "hole_barrier_eV": 0.25, "interface_energy_J_per_m2": 0.5, "k_mesh": [4, 2, 1], "largest_force_eV_per_angstrom": 0.038, "relaxation_settled": true, "thickest_mixed_layer_angstrom": 0.5, "contact_atoms": 88, "contact_atoms_over_3.6_angstrom_from_the_semiconductors": 49, "structure_from_the_learned_potential": {"lattice_angstrom": [[8.351, 0.0, 0.0], [0.0, 12.527, 0.0], [-0.133, -3.75, 38.841]], "species": ["Pd", "Pd", "In", "In", "Pd", "Pd", "Pd", "Pd", "Pd", "Pd", "Pd", "Pd", "In", "In", "Pd", "Pd", "In", "In", "Pd", "Pd", "Ga", "Ga", "Pd", "Pd", "Pd", "Ga", "Ga", "Ga", "Ga", "Sb", "Sb", "Sb", "Sb", "Sb", "Sb", "Ga", "Ga", "Ga", "Ga", "Ga", "Ga", "As", "As", "As", "As", "As", "As", "Ga", "Ga", "Ga", "Ga", "Ga", "Ga", "Sb", "Sb", "Sb", "Sb", "Sb", "Sb", "Ga", "Ga", "Ga", "Ga", "Ga", "Ga", "As", "As", "As", "As", "As", "As", "Ga", "Ga", "Ga", "Ga", "Ga", "Ga", "Sb", "Sb", "Sb", "Sb", "Sb", "Sb", "Ga", "Ga", "Ga", "Ga", "Ga", "Ga", "As", "As", "As", "As", "As", "As", "Ga", "Ga", "Ga", "Ga", "Ga", "Ga", "Sb", "Sb", "Sb", "Sb", "Sb", "Sb", "Ga", "Ga", "Ga", "Ga", "Ga", "Ga", "As", "As", "As", "As", "As", "As", "Ga", "Ga", "Ga", "Pd", "Ga", "Ga", "Ga", "Ga", "Pd", "Pd", "Pd", "Pd", "In", "In", "Pd", "Pd", "Pd", "Pd", "In", "In", "Pd", "Pd", "Pd", "Pd", "In", "In", "Pd", "Pd", "Pd", "Pd", "Pd", "Pd", "In", "In", "Pd", "Pd", "In", "In", "In", "In", "Pd", "Pd", "In", "In", "Pd", "Pd", "Pd", "Pd", "Pd", "Pd", "In", "In", "Pd", "Pd", "Pd", "Pd", "In", "In", "Pd", "Pd", "Pd", "Pd", "Pd", "Pd", "In", "In", "Pd", "Pd", "In", "In", "In", "In"], "cartesian_positions_angstrom": [[4.176, 7.374, -15.967], [8.361, 7.374, -15.967], [4.201, 1.704, -15.445], [8.336, 1.705, -15.444], [2.09, 9.397, -15.419], [6.269, 9.488, -15.38], [4.156, 11.305, -14.799], [0.03, 11.302, -14.792], [2.094, 3.496, -14.644], [6.268, 3.425, -14.602], [6.27, 7.152, -14.031], [2.092, 6.929, -13.948], [8.306, 5.16, -13.918], [4.23, 5.162, -13.916], [2.092, 0.674, -13.863], [6.268, 0.455, -13.672], [0.132, 8.834, -13.563], [4.051, 8.837, -13.567], [4.226, 2.351, -12.806], [8.309, 2.358, -12.806], [4.114, 12.325, -12.564], [0.072, 12.334, -12.561], [2.088, 10.652, -12.343], [6.261, 10.056, -12.244], [6.267, 5.072, -12.083], [2.094, 3.378, -11.996], [2.09, 5.899, -11.71], [6.264, 7.63, -11.632], [6.267, 2.649, -11.441], [4.116, 10.383, -10.506], [0.059, 10.384, -10.508], [4.303, 6.181, -10.3], [8.227, 6.179, -10.303], [0.252, 2.132, -10.121], [3.93, 2.133, -10.122], [4.148, 12.407, -8.737], [0.026, 12.406, -8.737], [4.168, 8.326, -8.724], [0.011, 8.328, -8.727], [4.197, 4.219, -8.549], [8.337, 4.22, -8.548], [6.263, -0.022, -7.367], [6.267, 4.176, -7.202], [6.266, 8.393, -7.339], [2.087, 12.479, -7.306], [2.091, 4.226, -7.223], [2.088, 8.36, -7.322], [6.264, 10.46, -5.926], [6.264, 2.047, -5.912], [6.264, 6.307, -5.908], [2.088, 10.43, -5.908], [2.088, 2.076, -5.919], [2.088, 6.304, -5.89], [0.0, 10.439, -4.326], [8.351, 2.088, -4.326], [0.0, 6.264, -4.326], [4.176, 10.439, -4.326], [4.176, 2.088, -4.326], [4.176, 6.264, -4.326], [0.0, 0.0, -2.748], [8.351, 4.176, -2.748], [8.351, 8.351, -2.748], [4.176, 12.527, -2.748], [4.176, 4.176, -2.748], [4.176, 8.351, -2.748], [6.264, 0.0, -1.374], [6.264, 4.176, -1.374], [6.264, 8.351, -1.374], [2.088, 12.527, -1.374], [2.088, 4.176, -1.374], [2.088, 8.351, -1.374], [6.264, 10.439, 0.0], [6.264, 2.088, 0.0], [6.264, 6.264, 0.0], [2.088, 10.439, 0.0], [2.088, 2.088, 0.0], [2.088, 6.264, 0.0], [0.0, 10.439, 1.579], [8.351, 2.088, 1.579], [0.0, 6.264, 1.579], [4.176, 10.439, 1.579], [4.176, 2.088, 1.579], [4.176, 6.264, 1.579], [0.0, 0.0, 3.158], [8.351, 4.176, 3.158], [8.351, 8.351, 3.158], [4.176, 12.527, 3.158], [4.176, 4.176, 3.158], [4.176, 8.351, 3.158], [6.264, 0.0, 4.531], [6.264, 4.176, 4.531], [6.264, 8.351, 4.531], [2.088, 12.527, 4.531], [2.088, 4.176, 4.531], [2.088, 8.351, 4.531], [6.279, 10.461, 5.923], [6.284, 2.074, 5.94], [6.249, 6.257, 5.869], [2.058, 10.466, 5.927], [2.104, 2.071, 5.939], [2.058, 6.256, 5.865], [4.146, 6.205, 7.413], [8.326, 6.222, 7.438], [4.173, 10.556, 7.475], [0.025, 1.968, 7.552], [4.203, 1.999, 7.566], [-0.01, 10.557, 7.574], [4.137, 8.37, 8.832], [-0.018, 8.349, 8.94], [8.324, 4.12, 9.019], [4.139, 4.144, 9.044], [4.3, 12.495, 9.316], [0.142, 0.008, 9.431], [6.187, 8.326, 10.203], [2.088, 8.348, 10.251], [6.227, 4.191, 10.381], [2.041, 4.23, 10.389], [2.358, 12.194, 10.851], [6.126, 11.919, 11.053], [6.101, 6.336, 11.523], [2.101, 6.36, 11.578], [8.198, 1.042, 11.789], [8.303, 8.046, 12.063], [1.934, 9.961, 12.128], [6.091, 9.517, 12.393], [2.062, 3.019, 12.527], [6.074, 3.022, 12.542], [4.118, 11.096, 12.65], [8.116, 10.992, 12.762], [1.974, 0.622, 13.097], [6.114, 0.632, 13.186], [8.232, 5.419, 13.289], [4.082, 5.408, 13.287], [8.244, 2.696, 13.754], [6.132, 7.198, 13.877], [4.062, 2.647, 13.892], [1.973, 7.088, 13.963], [4.004, 8.876, 14.486], [8.249, 8.862, 14.66], [1.97, 10.704, 14.682], [6.09, 10.716, 14.806], [6.158, 4.446, 14.858], [1.968, 4.408, 14.869], [8.224, 0.078, 14.994], [4.032, 0.073, 14.972], [1.955, 1.701, 15.756], [6.14, 1.72, 15.783], [4.061, 6.399, 15.825], [8.218, 6.344, 15.878], [6.124, 8.361, 16.456], [1.97, 8.365, 16.462], [8.225, 3.479, 16.476], [4.054, 3.506, 16.5], [8.216, 10.38, 16.91], [4.036, 10.335, 16.869], [6.112, 11.979, 17.352], [1.971, 11.969, 17.334], [6.125, 5.726, 17.415], [1.976, 5.728, 17.397], [8.223, 1.062, 17.823], [4.039, 1.089, 17.834], [8.222, 7.97, 18.278], [4.049, 7.971, 18.298], [6.14, 3.103, 18.287], [1.956, 3.099, 18.271], [6.13, 9.738, 18.968], [1.959, 9.733, 18.964], [8.229, 5.124, 18.988], [4.046, 5.118, 19.004], [8.225, 11.392, 19.727], [4.042, 11.39, 19.73], [6.134, 0.717, 19.917], [1.958, 0.713, 19.916], [6.139, 7.011, 19.938], [1.96, 7.003, 19.931], [8.221, 2.595, 20.118], [4.049, 2.596, 20.128], [8.217, 8.882, 20.868], [4.054, 8.883, 20.882], [6.136, 4.272, 20.912], [1.957, 4.274, 20.885], [6.136, 10.899, 21.599], [1.959, 10.875, 21.599], [8.211, 6.028, 21.569], [4.06, 6.03, 21.574], [8.228, 0.336, 22.052], [4.043, 0.336, 22.055], [6.136, 1.93, 22.465], [1.959, 1.953, 22.447], [6.14, 8.289, 22.482], [1.955, 8.261, 22.446]]}, "structure_relaxed_in_r2scan": {"lattice_angstrom": [[8.351, 0.0, 0.0], [0.0, 12.527, 0.0], [-0.131, -3.779, 38.811]], "species": ["Pd", "Pd", "In", "In", "Pd", "Pd", "Pd", "Pd", "Pd", "Pd", "Pd", "Pd", "In", "In", "Pd", "Pd", "In", "In", "Pd", "Pd", "Ga", "Ga", "Pd", "Pd", "Pd", "Ga", "Ga", "Ga", "Ga", "Sb", "Sb", "Sb", "Sb", "Sb", "Sb", "Ga", "Ga", "Ga", "Ga", "Ga", "Ga", "As", "As", "As", "As", "As", "As", "Ga", "Ga", "Ga", "Ga", "Ga", "Ga", "Sb", "Sb", "Sb", "Sb", "Sb", "Sb", "Ga", "Ga", "Ga", "Ga", "Ga", "Ga", "As", "As", "As", "As", "As", "As", "Ga", "Ga", "Ga", "Ga", "Ga", "Ga", "Sb", "Sb", "Sb", "Sb", "Sb", "Sb", "Ga", "Ga", "Ga", "Ga", "Ga", "Ga", "As", "As", "As", "As", "As", "As", "Ga", "Ga", "Ga", "Ga", "Ga", "Ga", "Sb", "Sb", "Sb", "Sb", "Sb", "Sb", "Ga", "Ga", "Ga", "Ga", "Ga", "Ga", "As", "As", "As", "As", "As", "As", "Ga", "Ga", "Ga", "Pd", "Ga", "Ga", "Ga", "Ga", "Pd", "Pd", "Pd", "Pd", "In", "In", "Pd", "Pd", "Pd", "Pd", "In", "In", "Pd", "Pd", "Pd", "Pd", "In", "In", "Pd", "Pd", "Pd", "Pd", "Pd", "Pd", "In", "In", "Pd", "Pd", "In", "In", "In", "In", "Pd", "Pd", "In", "In", "Pd", "Pd", "Pd", "Pd", "Pd", "Pd", "In", "In", "Pd", "Pd", "Pd", "Pd", "In", "In", "Pd", "Pd", "Pd", "Pd", "Pd", "Pd", "In", "In", "Pd", "Pd", "In", "In", "In", "In"], "cartesian_positions_angstrom": [[4.168, 7.372, -15.956], [8.367, 7.371, -15.963], [4.207, 1.734, -15.426], [8.326, 1.736, -15.425], [2.091, 9.424, -15.379], [6.265, 9.51, -15.37], [4.159, 11.324, -14.814], [0.026, 11.321, -14.81], [2.09, 3.503, -14.632], [6.267, 3.455, -14.598], [6.269, 7.16, -14.04], [2.089, 6.938, -13.949], [8.308, 5.161, -13.88], [4.225, 5.16, -13.881], [2.094, 0.675, -13.882], [6.268, 0.407, -13.657], [0.11, 8.845, -13.559], [4.07, 8.848, -13.56], [4.245, 2.331, -12.816], [8.29, 2.333, -12.816], [4.095, 12.329, -12.554], [0.092, 12.334, -12.554], [2.09, 10.641, -12.378], [6.267, 10.02, -12.198], [6.264, 5.057, -12.076], [2.092, 3.358, -11.962], [2.09, 5.911, -11.688], [6.272, 7.603, -11.626], [6.267, 2.637, -11.383], [4.125, 10.38, -10.516], [0.055, 10.381, -10.517], [4.293, 6.185, -10.293], [8.241, 6.185, -10.288], [0.248, 2.136, -10.123], [3.934, 2.131, -10.125], [4.165, 12.407, -8.756], [0.011, 12.409, -8.758], [4.144, 8.339, -8.731], [0.036, 8.34, -8.731], [4.2, 4.207, -8.552], [8.334, 4.21, -8.547], [6.264, -0.021, -7.363], [6.266, 4.181, -7.2], [6.266, 8.397, -7.352], [2.088, 12.473, -7.327], [2.092, 4.215, -7.221], [2.09, 8.359, -7.304], [6.264, 10.457, -5.928], [6.263, 2.044, -5.912], [6.264, 6.315, -5.912], [2.088, 10.437, -5.907], [2.088, 2.061, -5.924], [2.088, 6.294, -5.887], [0.0, 10.439, -4.326], [8.351, 2.088, -4.326], [0.0, 6.264, -4.326], [4.176, 10.439, -4.326], [4.176, 2.088, -4.326], [4.176, 6.264, -4.326], [0.0, 0.0, -2.748], [8.351, 4.176, -2.748], [8.351, 8.351, -2.748], [4.176, 12.527, -2.748], [4.176, 4.176, -2.748], [4.176, 8.351, -2.748], [6.264, 0.0, -1.374], [6.264, 4.176, -1.374], [6.264, 8.351, -1.374], [2.088, 12.527, -1.374], [2.088, 4.176, -1.374], [2.088, 8.351, -1.374], [6.264, 10.439, 0.0], [6.264, 2.088, 0.0], [6.264, 6.264, 0.0], [2.088, 10.439, 0.0], [2.088, 2.088, 0.0], [2.088, 6.264, 0.0], [0.0, 10.439, 1.579], [8.351, 2.088, 1.579], [0.0, 6.264, 1.579], [4.176, 10.439, 1.579], [4.176, 2.088, 1.579], [4.176, 6.264, 1.579], [0.0, 0.0, 3.158], [8.351, 4.176, 3.158], [8.351, 8.351, 3.158], [4.176, 12.527, 3.158], [4.176, 4.176, 3.158], [4.176, 8.351, 3.158], [6.264, 0.0, 4.531], [6.264, 4.176, 4.531], [6.264, 8.351, 4.531], [2.088, 12.527, 4.531], [2.088, 4.176, 4.531], [2.088, 8.351, 4.531], [6.274, 10.462, 5.922], [6.295, 2.08, 5.933], [6.254, 6.258, 5.878], [2.058, 10.469, 5.929], [2.105, 2.074, 5.932], [2.059, 6.257, 5.874], [4.149, 6.225, 7.425], [8.329, 6.231, 7.454], [4.173, 10.601, 7.474], [0.032, 1.977, 7.535], [4.209, 2.039, 7.537], [-0.013, 10.555, 7.562], [4.132, 8.411, 8.817], [-0.018, 8.362, 8.952], [8.33, 4.117, 9.014], [4.142, 4.163, 9.043], [4.314, 12.563, 9.299], [0.113, -0.001, 9.393], [6.168, 8.329, 10.207], [2.105, 8.379, 10.252], [6.236, 4.177, 10.385], [2.046, 4.236, 10.4], [2.368, 12.22, 10.826], [6.141, 11.936, 11.02], [6.129, 6.333, 11.524], [2.067, 6.385, 11.584], [8.214, 0.998, 11.796], [8.302, 8.037, 12.116], [1.94, 10.016, 12.11], [6.06, 9.501, 12.408], [2.068, 3.03, 12.553], [6.094, 3.025, 12.564], [4.136, 11.125, 12.592], [8.099, 10.951, 12.782], [1.975, 0.639, 13.103], [6.132, 0.638, 13.194], [8.235, 5.418, 13.314], [4.083, 5.426, 13.317], [8.257, 2.681, 13.772], [6.126, 7.208, 13.879], [4.078, 2.642, 13.905], [1.97, 7.074, 13.983], [3.992, 8.873, 14.503], [8.245, 8.856, 14.689], [1.968, 10.681, 14.676], [6.066, 10.685, 14.81], [6.169, 4.438, 14.869], [1.966, 4.394, 14.891], [8.224, 0.054, 14.998], [4.033, 0.061, 14.953], [1.956, 1.677, 15.799], [6.141, 1.7, 15.826], [4.062, 6.394, 15.879], [8.212, 6.333, 15.909], [6.121, 8.34, 16.462], [1.964, 8.346, 16.468], [8.227, 3.466, 16.481], [4.056, 3.504, 16.5], [8.206, 10.374, 16.929], [4.028, 10.325, 16.898], [6.103, 11.956, 17.341], [1.967, 11.939, 17.322], [6.126, 5.705, 17.424], [1.969, 5.711, 17.408], [8.223, 1.038, 17.824], [4.03, 1.077, 17.825], [8.218, 7.955, 18.287], [4.045, 7.952, 18.306], [6.14, 3.104, 18.311], [1.953, 3.1, 18.299], [6.129, 9.712, 18.97], [1.959, 9.706, 18.968], [8.225, 5.109, 18.993], [4.042, 5.107, 19.004], [8.222, 11.369, 19.71], [4.04, 11.368, 19.713], [6.129, 0.701, 19.895], [1.958, 0.69, 19.905], [6.136, 6.99, 19.937], [1.956, 6.98, 19.932], [8.22, 2.577, 20.11], [4.05, 2.58, 20.121], [8.219, 8.863, 20.881], [4.056, 8.864, 20.888], [6.136, 4.261, 20.937], [1.958, 4.256, 20.918], [6.136, 10.876, 21.581], [1.956, 10.854, 21.585], [8.214, 6.012, 21.568], [4.053, 6.013, 21.571], [8.224, 0.334, 22.011], [4.047, 0.33, 22.016], [6.135, 1.913, 22.462], [1.961, 1.914, 22.441], [6.139, 8.279, 22.469], [1.959, 8.245, 22.427]]}}, {"contact_face": "(010)", "contact_strains_percent": [4.4, 4.3], "area_angstrom2": 104.6, "formula": "As24Ga55In37Pd67Sb24", "electron_barrier_eV": 0.12, "hole_barrier_eV": 0.29, "interface_energy_J_per_m2": 0.6, "rough_electron_barriers_at_the_semiconductors_upper_and_lower_faces_from_the_field_in_its_middle_eV": [0.17, 0.07], "k_mesh": [4, 2, 1], "largest_force_eV_per_angstrom": 0.08, "relaxation_settled": true, "thickest_mixed_layer_angstrom": 1.9, "contact_atoms": 104, "contact_atoms_over_3.6_angstrom_from_the_semiconductors": 68, "structure_from_the_learned_potential": {"lattice_angstrom": [[4.176, 4.176, 0.0], [-12.527, 12.527, 0.0], [5.236, -7.046, 42.259]], "species": ["Pd", "In", "In", "Pd", "Pd", "In", "In", "Pd", "Pd", "Pd", "Pd", "In", "In", "In", "In", "Ga", "Ga", "Ga", "Pd", "Pd", "Pd", "Pd", "Pd", "Pd", "Ga", "Ga", "Ga", "Pd", "Pd", "Ga", "Sb", "Sb", "Sb", "Sb", "Sb", "Sb", "Ga", "Ga", "Ga", "Ga", "Ga", "Ga", "As", "As", "As", "As", "As", "As", "Ga", "Ga", "Ga", "Ga", "Ga", "Ga", "Sb", "Sb", "Sb", "Sb", "Sb", "Sb", "Ga", "Ga", "Ga", "Ga", "Ga", "Ga", "As", "As", "As", "As", "As", "As", "Ga", "Ga", "Ga", "Ga", "Ga", "Ga", "Sb", "Sb", "Sb", "Sb", "Sb", "Sb", "Ga", "Ga", "Ga", "Ga", "Ga", "Ga", "As", "As", "As", "As", "As", "As", "Ga", "Ga", "Ga", "Ga", "Ga", "Ga", "Sb", "Sb", "Sb", "Sb", "Sb", "Sb", "Ga", "Ga", "Ga", "Ga", "Ga", "Ga", "As", "As", "As", "As", "As", "As", "Ga", "Ga", "Ga", "Ga", "Ga", "In", "Ga", "Pd", "Pd", "Pd", "Pd", "Pd", "Pd", "Pd", "Pd", "In", "In", "In", "In", "Pd", "Pd", "Pd", "Pd", "Pd", "Pd", "In", "In", "In", "Pd", "Pd", "In", "Pd", "Pd", "Pd", "Pd", "In", "In", "In", "In", "Pd", "Pd", "Pd", "Pd", "Pd", "Pd", "Pd", "Pd", "In", "In", "In", "In", "Pd", "Pd", "Pd", "Pd", "Pd", "Pd", "Pd", "Pd", "In", "In", "In", "In", "Pd", "Pd", "Pd", "Pd", "In", "In", "In", "In", "Pd", "Pd", "Pd", "Pd", "Pd", "Pd", "Pd", "Pd", "In", "In", "In", "In", "Pd", "Pd", "Pd", "Pd"], "cartesian_positions_angstrom": [[-4.378, 7.323, -15.658], [-8.531, 15.674, -15.654], [0.775, 6.421, -15.571], [-7.454, 10.515, -15.529], [-1.18, 4.183, -15.543], [-5.312, 12.661, -15.413], [-2.216, 9.366, -15.462], [-10.508, 13.722, -15.345], [-7.11, 7.589, -14.579], [-1.101, 1.325, -14.377], [-10.338, 10.875, -14.26], [-2.255, 6.292, -14.135], [-5.229, 9.522, -14.11], [1.029, 3.428, -14.023], [-8.106, 12.701, -13.888], [-11.538, 12.898, -13.216], [-0.54, 8.611, -13.027], [-1.641, 3.626, -13.016], [-9.055, 15.18, -12.98], [-4.596, 6.892, -12.848], [0.519, 6.387, -12.843], [-7.849, 10.193, -12.736], [-5.267, 11.861, -12.718], [-2.963, 9.582, -12.561], [-6.906, 7.951, -12.138], [-6.034, 14.121, -11.876], [2.545, 4.916, -11.868], [-9.728, 12.529, -11.63], [0.225, 4.075, -11.333], [-2.815, 7.482, -11.253], [0.589, 1.628, -10.56], [-8.235, 14.554, -10.416], [-0.505, 6.463, -10.386], [-4.638, 10.528, -10.324], [-5.127, 6.37, -10.208], [-7.64, 10.442, -10.155], [0.006, 4.129, -8.834], [-4.253, 8.419, -8.657], [-8.299, 12.556, -8.671], [-4.2, 4.28, -8.72], [-8.313, 8.355, -8.623], [-8.308, 16.604, -8.636], [-6.235, 12.588, -7.255], [-10.392, 12.492, -7.282], [-2.112, 8.354, -7.308], [-6.276, 8.356, -7.2], [2.07, 4.172, -7.362], [-2.071, 4.164, -7.392], [-6.266, 10.477, -5.891], [-10.428, 10.454, -5.873], [-2.089, 6.257, -5.936], [-6.268, 6.246, -5.886], [-10.438, 14.615, -5.931], [2.079, 6.263, -5.944], [-4.176, 10.439, -4.326], [-8.351, 10.439, -4.326], [0.0, 6.264, -4.326], [-4.176, 6.264, -4.326], [-8.351, 14.615, -4.326], [0.0, 2.088, -4.326], [-8.351, 8.351, -2.748], [-8.351, 12.527, -2.748], [-4.176, 4.176, -2.748], [-4.176, 8.351, -2.748], [0.0, 0.0, -2.748], [0.0, 4.176, -2.748], [-6.264, 12.527, -1.374], [-10.439, 12.527, -1.374], [-2.088, 8.351, -1.374], [-6.264, 8.351, -1.374], [2.088, 4.176, -1.374], [-2.088, 4.176, -1.374], [-6.264, 10.439, 0.0], [-10.439, 10.439, 0.0], [-2.088, 6.264, 0.0], [-6.264, 6.264, 0.0], [-10.439, 14.615, 0.0], [2.088, 6.264, 0.0], [-4.176, 10.439, 1.579], [-8.351, 10.439, 1.579], [0.0, 6.264, 1.579], [-4.176, 6.264, 1.579], [-8.351, 14.615, 1.579], [0.0, 2.088, 1.579], [-8.351, 8.351, 3.158], [-8.351, 12.527, 3.158], [-4.176, 4.176, 3.158], [-4.176, 8.351, 3.158], [0.0, 0.0, 3.158], [0.0, 4.176, 3.158], [-6.264, 12.527, 4.531], [-10.439, 12.527, 4.531], [-2.088, 8.351, 4.531], [-6.264, 8.351, 4.531], [2.088, 4.176, 4.531], [-2.088, 4.176, 4.531], [-6.278, 10.45, 5.916], [-10.457, 10.436, 5.922], [-2.085, 6.266, 5.891], [-6.242, 6.264, 5.877], [-10.451, 14.614, 5.935], [2.102, 6.259, 5.907], [-4.142, 10.448, 7.438], [0.001, 6.293, 7.463], [-4.167, 6.23, 7.469], [-8.374, 10.487, 7.518], [-0.016, 2.064, 7.547], [-8.364, 14.57, 7.556], [-4.108, 8.35, 8.976], [-0.074, 4.222, 9.034], [-8.291, 8.356, 9.017], [-8.35, 16.654, 9.143], [-4.178, 4.172, 9.112], [-8.415, 12.519, 9.228], [-6.165, 8.373, 10.344], [1.987, 4.245, 10.411], [-2.112, 8.257, 10.451], [-6.147, 12.208, 10.458], [-2.091, 4.422, 10.512], [-10.57, 12.38, 10.73], [-6.008, 6.263, 11.499], [1.64, 6.365, 11.524], [-9.671, 10.174, 11.534], [-2.285, 6.46, 12.302], [-5.713, 9.85, 12.311], [-8.46, 13.051, 12.537], [0.962, 3.251, 12.478], [-1.574, 3.83, 13.078], [-11.14, 13.373, 13.12], [-5.886, 12.283, 13.107], [-3.139, 9.275, 13.221], [-8.061, 10.349, 13.35], [-4.687, 6.983, 13.351], [0.125, 6.028, 13.389], [-9.101, 15.524, 13.463], [-4.396, 4.426, 14.23], [-7.519, 7.61, 14.253], [-1.28, 1.351, 14.342], [-10.689, 10.754, 14.434], [-5.604, 9.494, 14.774], [-2.361, 6.375, 14.824], [0.699, 3.335, 14.906], [-8.774, 12.614, 15.124], [-2.179, 3.562, 15.874], [-11.646, 12.956, 15.902], [-6.303, 11.866, 15.881], [-3.226, 8.74, 15.896], [-9.501, 15.025, 16.06], [-8.424, 9.74, 16.029], [-5.318, 6.667, 16.01], [-0.069, 5.669, 16.081], [2.258, 4.852, 17.094], [-0.886, 8.039, 17.044], [-3.987, 11.069, 17.054], [-7.151, 14.147, 17.1], [0.005, 2.619, 17.513], [-3.09, 5.752, 17.489], [-6.22, 8.87, 17.49], [-9.438, 11.932, 17.614], [-0.547, 5.183, 18.674], [-3.641, 8.325, 18.552], [-6.792, 11.423, 18.559], [-9.96, 14.55, 18.669], [-2.627, 3.115, 18.663], [-5.734, 6.236, 18.749], [-8.898, 9.309, 18.74], [-12.048, 12.463, 18.673], [2.081, 4.692, 19.798], [-1.008, 7.83, 19.782], [-4.145, 10.932, 19.776], [-7.298, 14.079, 19.81], [0.124, 2.733, 20.217], [-2.998, 5.896, 20.21], [-6.098, 8.963, 20.198], [-9.221, 12.121, 20.27], [-0.134, 5.623, 21.411], [-3.217, 8.739, 21.303], [-6.334, 11.862, 21.317], [-9.513, 15.003, 21.405], [-2.214, 3.539, 21.321], [-5.33, 6.636, 21.403], [-8.437, 9.764, 21.344], [-11.602, 12.914, 21.307], [2.749, 5.357, 22.433], [-0.352, 8.472, 22.517], [-3.507, 11.603, 22.484], [-6.602, 14.772, 22.458], [0.795, 3.4, 22.876], [-2.34, 6.528, 22.911], [-5.457, 9.625, 22.868], [-8.546, 12.794, 22.88], [-1.769, 3.942, 23.973], [-4.889, 7.05, 24.066], [-8.039, 10.187, 23.972], [-11.156, 13.37, 23.929], [0.304, 6.045, 24.164], [-2.806, 9.162, 24.04], [-5.944, 12.275, 24.088], [-9.061, 15.437, 24.154], [-1.255, 1.347, 25.108], [-4.435, 4.436, 25.245], [-7.52, 7.502, 25.201], [-10.73, 10.594, 25.165], [0.738, 3.321, 25.569], [-2.389, 6.301, 25.632], [-5.618, 9.559, 25.564], [-8.838, 12.581, 25.554]]}, "structure_relaxed_in_r2scan": {"lattice_angstrom": [[4.176, 4.176, 0.0], [-12.527, 12.527, 0.0], [5.229, -7.073, 42.251]], "species": ["Pd", "In", "In", "Pd", "Pd", "In", "In", "Pd", "Pd", "Pd", "Pd", "In", "In", "In", "In", "Ga", "Ga", "Ga", "Pd", "Pd", "Pd", "Pd", "Pd", "Pd", "Ga", "Ga", "Ga", "Pd", "Pd", "Ga", "Sb", "Sb", "Sb", "Sb", "Sb", "Sb", "Ga", "Ga", "Ga", "Ga", "Ga", "Ga", "As", "As", "As", "As", "As", "As", "Ga", "Ga", "Ga", "Ga", "Ga", "Ga", "Sb", "Sb", "Sb", "Sb", "Sb", "Sb", "Ga", "Ga", "Ga", "Ga", "Ga", "Ga", "As", "As", "As", "As", "As", "As", "Ga", "Ga", "Ga", "Ga", "Ga", "Ga", "Sb", "Sb", "Sb", "Sb", "Sb", "Sb", "Ga", "Ga", "Ga", "Ga", "Ga", "Ga", "As", "As", "As", "As", "As", "As", "Ga", "Ga", "Ga", "Ga", "Ga", "Ga", "Sb", "Sb", "Sb", "Sb", "Sb", "Sb", "Ga", "Ga", "Ga", "Ga", "Ga", "Ga", "As", "As", "As", "As", "As", "As", "Ga", "Ga", "Ga", "Ga", "Ga", "In", "Ga", "Pd", "Pd", "Pd", "Pd", "Pd", "Pd", "Pd", "Pd", "In", "In", "In", "In", "Pd", "Pd", "Pd", "Pd", "Pd", "Pd", "In", "In", "In", "Pd", "Pd", "In", "Pd", "Pd", "Pd", "Pd", "In", "In", "In", "In", "Pd", "Pd", "Pd", "Pd", "Pd", "Pd", "Pd", "Pd", "In", "In", "In", "In", "Pd", "Pd", "Pd", "Pd", "Pd", "Pd", "Pd", "Pd", "In", "In", "In", "In", "Pd", "Pd", "Pd", "Pd", "In", "In", "In", "In", "Pd", "Pd", "Pd", "Pd", "Pd", "Pd", "Pd", "Pd", "In", "In", "In", "In", "Pd", "Pd", "Pd", "Pd"], "cartesian_positions_angstrom": [[-4.43, 7.318, -15.643], [-8.544, 15.667, -15.659], [0.735, 6.417, -15.571], [-7.491, 10.514, -15.536], [-1.191, 4.167, -15.57], [-5.335, 12.674, -15.432], [-2.267, 9.373, -15.474], [-10.562, 13.742, -15.381], [-7.142, 7.605, -14.589], [-1.127, 1.31, -14.412], [-10.336, 10.866, -14.265], [-2.304, 6.281, -14.168], [-5.267, 9.551, -14.128], [0.995, 3.45, -14.014], [-8.077, 12.721, -13.879], [-11.578, 12.897, -13.26], [-0.578, 8.604, -12.939], [-1.657, 3.678, -13.039], [-9.093, 15.195, -13.011], [-4.672, 6.913, -12.812], [0.548, 6.403, -12.832], [-7.837, 10.229, -12.717], [-5.323, 11.893, -12.738], [-3.007, 9.572, -12.578], [-6.976, 7.959, -12.157], [-6.015, 14.187, -11.861], [2.515, 4.875, -11.877], [-9.765, 12.606, -11.699], [0.18, 4.078, -11.314], [-2.829, 7.467, -11.258], [0.548, 1.597, -10.602], [-8.228, 14.559, -10.414], [-0.532, 6.457, -10.409], [-4.599, 10.518, -10.245], [-5.118, 6.401, -10.141], [-7.526, 10.386, -10.132], [0.052, 4.115, -8.826], [-4.246, 8.418, -8.594], [-8.264, 12.542, -8.699], [-4.186, 4.255, -8.732], [-8.273, 8.353, -8.579], [-8.287, 16.598, -8.634], [-6.221, 12.591, -7.247], [-10.37, 12.479, -7.29], [-2.094, 8.346, -7.298], [-6.261, 8.352, -7.137], [2.096, 4.163, -7.343], [-2.054, 4.154, -7.389], [-6.267, 10.49, -5.876], [-10.427, 10.456, -5.868], [-2.086, 6.238, -5.935], [-6.261, 6.224, -5.873], [-10.433, 14.599, -5.93], [2.082, 6.262, -5.94], [-4.176, 10.439, -4.326], [-8.351, 10.439, -4.326], [0.0, 6.264, -4.326], [-4.176, 6.264, -4.326], [-8.351, 14.615, -4.326], [0.0, 2.088, -4.326], [-8.351, 8.351, -2.748], [-8.351, 12.527, -2.748], [-4.176, 4.176, -2.748], [-4.176, 8.351, -2.748], [0.0, 0.0, -2.748], [0.0, 4.176, -2.748], [-6.264, 12.527, -1.374], [-10.439, 12.527, -1.374], [-2.088, 8.351, -1.374], [-6.264, 8.351, -1.374], [2.088, 4.176, -1.374], [-2.088, 4.176, -1.374], [-6.264, 10.439, 0.0], [-10.439, 10.439, 0.0], [-2.088, 6.264, 0.0], [-6.264, 6.264, 0.0], [-10.439, 14.615, 0.0], [2.088, 6.264, 0.0], [-4.176, 10.439, 1.579], [-8.351, 10.439, 1.579], [0.0, 6.264, 1.579], [-4.176, 6.264, 1.579], [-8.351, 14.615, 1.579], [0.0, 2.088, 1.579], [-8.351, 8.351, 3.158], [-8.351, 12.527, 3.158], [-4.176, 4.176, 3.158], [-4.176, 8.351, 3.158], [0.0, 0.0, 3.158], [0.0, 4.176, 3.158], [-6.264, 12.527, 4.531], [-10.439, 12.527, 4.531], [-2.088, 8.351, 4.531], [-6.264, 8.351, 4.531], [2.088, 4.176, 4.531], [-2.088, 4.176, 4.531], [-6.268, 10.451, 5.92], [-10.452, 10.433, 5.927], [-2.084, 6.265, 5.894], [-6.245, 6.262, 5.878], [-10.444, 14.611, 5.94], [2.103, 6.259, 5.904], [-4.137, 10.449, 7.449], [0.005, 6.296, 7.453], [-4.17, 6.237, 7.46], [-8.363, 10.492, 7.506], [-0.016, 2.066, 7.533], [-8.359, 14.576, 7.55], [-4.103, 8.343, 8.986], [-0.074, 4.222, 9.02], [-8.28, 8.37, 9.015], [-8.364, 16.666, 9.122], [-4.182, 4.175, 9.095], [-8.409, 12.518, 9.223], [-6.162, 8.372, 10.341], [1.985, 4.253, 10.396], [-2.102, 8.244, 10.445], [-6.136, 12.213, 10.443], [-2.099, 4.421, 10.473], [-10.578, 12.359, 10.699], [-5.997, 6.254, 11.527], [1.652, 6.382, 11.508], [-9.662, 10.18, 11.505], [-2.291, 6.421, 12.257], [-5.723, 9.874, 12.296], [-8.479, 13.025, 12.521], [1.012, 3.232, 12.466], [-1.508, 3.822, 13.072], [-11.155, 13.349, 13.136], [-5.894, 12.313, 13.136], [-3.229, 9.315, 13.21], [-8.065, 10.36, 13.349], [-4.631, 6.917, 13.378], [0.153, 6.037, 13.386], [-9.08, 15.501, 13.498], [-4.379, 4.41, 14.276], [-7.521, 7.626, 14.257], [-1.245, 1.356, 14.337], [-10.682, 10.751, 14.447], [-5.619, 9.511, 14.79], [-2.292, 6.419, 14.814], [0.756, 3.364, 14.9], [-8.778, 12.674, 15.129], [-2.164, 3.6, 15.878], [-11.625, 12.975, 15.928], [-6.312, 11.886, 15.879], [-3.247, 8.734, 15.898], [-9.477, 15.072, 16.112], [-8.43, 9.75, 16.038], [-5.363, 6.669, 16.02], [-0.05, 5.676, 16.099], [2.26, 4.889, 17.104], [-0.902, 8.04, 17.034], [-4.013, 11.057, 17.064], [-7.151, 14.139, 17.115], [0.006, 2.617, 17.513], [-3.11, 5.76, 17.476], [-6.244, 8.853, 17.489], [-9.442, 11.912, 17.609], [-0.596, 5.143, 18.665], [-3.669, 8.313, 18.55], [-6.811, 11.394, 18.549], [-10.011, 14.504, 18.679], [-2.662, 3.104, 18.669], [-5.749, 6.205, 18.768], [-8.937, 9.277, 18.752], [-12.078, 12.425, 18.693], [2.064, 4.68, 19.788], [-1.032, 7.808, 19.771], [-4.16, 10.912, 19.783], [-7.303, 14.06, 19.82], [0.115, 2.719, 20.222], [-3.023, 5.885, 20.198], [-6.114, 8.924, 20.194], [-9.238, 12.113, 20.264], [-0.12, 5.619, 21.391], [-3.229, 8.724, 21.325], [-6.33, 11.864, 21.318], [-9.482, 15.022, 21.39], [-2.211, 3.552, 21.307], [-5.324, 6.629, 21.414], [-8.425, 9.774, 21.335], [-11.601, 12.914, 21.319], [2.742, 5.371, 22.406], [-0.346, 8.462, 22.488], [-3.498, 11.613, 22.462], [-6.577, 14.782, 22.456], [0.814, 3.408, 22.866], [-2.318, 6.526, 22.904], [-5.452, 9.642, 22.852], [-8.537, 12.81, 22.873], [-1.759, 3.944, 23.949], [-4.845, 7.08, 24.047], [-8.028, 10.231, 23.945], [-11.16, 13.39, 23.924], [0.308, 6.057, 24.159], [-2.773, 9.192, 24.06], [-5.934, 12.298, 24.095], [-9.049, 15.464, 24.154], [-1.255, 1.358, 25.077], [-4.43, 4.444, 25.216], [-7.519, 7.512, 25.17], [-10.727, 10.605, 25.156], [0.715, 3.346, 25.545], [-2.412, 6.284, 25.63], [-5.621, 9.56, 25.539], [-8.854, 12.604, 25.544]]}}], "notes_on_the_results": {"notes": ["at electron barriers under 0.19 eV the Fermi level is inside r²SCAN's own conduction band, whose electrons may hold the barrier up", "in 1 of its 2 cells the two crystals have mixed, so the interface isn't abrupt: the barrier there is that of the mixed layer found, and not of the contact's own crystal and face, and the interface energy includes the heat of that reaction, as far as this thin cell and short search let it go", "the search could add or remove atoms at the chemical potentials given, as if from a reservoir, and the interface energy includes what that gained; had the two crystals been their only source, with pure elements left over or the alloy's proportions shifted, the same cells would give 0.90 J/m², or less if those elements reacted in turn", "along (001) this ordered alloy is a stack of pure planes, and the search tried only three of each face's four endings, so which parent compound's layer meets the contact, and a surplus of up to a plane, may come from that limit or from only a slight preference"]}, "run_times": ["structure search with the learned potential PET-MAD, 2 runs (191 to 207 atoms): 832 to 1,615 s each on 16 vCPUs (AMD EPYC).", "r²SCAN relaxation in our DFT code, 2 runs (191 to 207 atoms): 296 to 301 s each on 60 vCPUs (AMD EPYC, Intel Xeon).", "r²SCAN single point in our DFT code (191 atoms): 987 s on 60 vCPUs (Intel Xeon).", "r²SCAN single point in our DFT code (207 atoms): 211 s on 60 vCPUs (AMD EPYC)."]}